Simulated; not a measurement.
{"formula": "Sb2TeS2", "space_group": "R3m", "property": "infrared spectrum", "method": {"name": "r²SCAN+rVV10, from the harmonic vibrations at Γ and the Born charges, with the response to a field in r²SCAN", "program": "dft", "known_error": "In our tests of r²SCAN on 200 measured infrared and Raman lines of 41 crystals, half of the frequencies were within 1.6% and nine in ten within 7%, soft ones worst, but no intensity was compared with a measurement."}, "notes": ["By symmetry, the optical modes are 4A1 + 4E, seen in both Raman and infrared spectra.", "Only a few kinds of bond are examined in naming a mode's motion, so it may also stretch others.", "The lines are at their harmonic, transverse frequencies. Stability away from Γ wasn't calculated. Intensities are areas, averaged over directions and for a mole of the formula as it's written. A relative one has the largest as 100. Brackets give the direction of the field that is absorbed. Only the main shares of the kinetic energy are given.", "The values leave out spin–orbit coupling.", "The remaining notes are on the crystal's structure and ground state.", "Without spin–orbit coupling, a narrow gap in r²SCAN+rVV10 of a compound of Sb, Te, Hg or Tl can be too wide as well as too narrow.", "With spin–orbit coupling a gap in r²SCAN+rVV10 is usually too narrow, so it needn't be nearer the real one than the gap without."], "values": {"infrared_active_lines": 8, "strongest_line_cm-1": 77, "its_intensity_km_per_mol": 4376, "total_intensity_km_per_mol": 6075, "highest_polar_longitudinal_frequency_cm-1": 254, "lines": [{"frequency_cm-1": 35, "symmetry": "E (⊥ c)", "relative_intensity": 23, "raman_active": true, "kinetic_energy": "Sb 78%, Te 20%"}, {"frequency_cm-1": 77, "symmetry": "E (⊥ c)", "relative_intensity": 100, "raman_active": true, "kinetic_energy": "S 61%, Sb 37%", "motion": "stretches Sb–S"}, {"frequency_cm-1": 85, "symmetry": "A1 (∥ c)", "relative_intensity": 0, "raman_active": true, "kinetic_energy": "Sb 57%, Te 27%, S 16%"}, {"frequency_cm-1": 135, "symmetry": "E (⊥ c)", "relative_intensity": 6, "raman_active": true, "kinetic_energy": "Te 49%, Sb 28%, S 23%"}, {"frequency_cm-1": 191, "symmetry": "A1 (∥ c)", "relative_intensity": 0, "raman_active": true, "kinetic_energy": "Sb 49%, Te 42%"}, {"frequency_cm-1": 210, "symmetry": "E (⊥ c)", "relative_intensity": 0, "raman_active": true, "kinetic_energy": "S 99%", "motion": "stretches Sb–S"}, {"frequency_cm-1": 221, "symmetry": "A1 (∥ c)", "relative_intensity": 9, "raman_active": true, "kinetic_energy": "S 79%, Sb 21%", "motion": "stretches Sb–S"}, {"frequency_cm-1": 251, "symmetry": "A1 (∥ c)", "relative_intensity": 0, "raman_active": true, "kinetic_energy": "S 82%, Sb 17%"}]}, "structure": {"cell": {"a": 4.026, "c": 28.719}, "sites": [["Sb", "3a", 0, 0, 0], ["Sb", "3a", 0, 0, 0.2121], ["Te", "3a", 0, 0, 0.3958], ["S", "3a", 0, 0, 0.6048], ["S", "3a", 0, 0, 0.8312]], "relaxed_in": "r²SCAN+rVV10", "starting_structure": "a calculated one from the Alexandria database"}, "ground_state": {"method": "r²SCAN+rVV10", "program": "dft", "energy_above_hull_meV_per_atom": 44, "magnetic_order": "none"}, "notes_on_the_results": {"notes": ["The Born charges, as means over directions and each element's atoms, are 5.43 for Sb, −1.75 for Te and −4.56 for S. A line's dipole needn't follow from the mean Born charges, since their principal values run from 2.29 to 8.29 for Sb, from −2.56 to −0.13 for Te and from −5.77 to −1.66 for S."]}, "run_times": {"this_property": ["r²SCAN+rVV10 finite-difference Γ-point phonons with their ground state, 2 runs (5 atoms): 26 s (200 k-points) and 56 s (722 k-points) on 16 vCPUs (AMD EPYC).", "r²SCAN DFPT permittivity and Born charges with their ground state (5 atoms, 200 k-points, 1,350-point k-mesh for the density and further k-points of its own for the field's response): 66 s on 16 vCPUs (AMD EPYC).", "Together these used 39 vCPU-minutes."]}}